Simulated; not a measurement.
{"formula": "Na4ZnPd3O8", "space_group": "C2/m", "property": "electric field gradients and quadrupole couplings", "method": {"name": "r²SCAN", "program": "dft", "known_error": "In our tests on 74 crystals, 83 quadrupole couplings of various elements lay typically 10% from the measured ones, and within 25% four times in five, though small ones can be far off."}, "notes": ["The gradients are for atoms at rest. Vzz is the tensor's principal value of largest size. A coupling is the size of eQVzz/h, for the isotope's tabulated quadrupole moment Q (Stone, IAEA, INDC(NDS)-0833, 2021). A site's number counts its element's sites in the structure's order.", "The remaining notes are on the crystal's structure and ground state.", "The gap of an oxide of Zn, Cd, In or tetravalent Sn in r²SCAN is often half the real one."], "caution": "Some of these results are doubtful; see the notes after them.", "values": {"sites": {"Na1": {"Vzz_1e21_V_per_m2": -2.56, "asymmetry": 0.12, "Vzz_axis": "at 14° to its shortest bond (to O)", "isotope": "23Na", "quadrupole_coupling_size_MHz": 6.43, "highest_NQR_line_MHz": 3.22}, "Na2": {"Vzz_1e21_V_per_m2": -1.3, "asymmetry": 0.36, "Vzz_axis": "at 42° to its shortest bond (to O)", "isotope": "23Na", "quadrupole_coupling_size_MHz": 3.28, "highest_NQR_line_MHz": 1.67}, "Na3": {"Vzz_1e21_V_per_m2": 1.88, "asymmetry": 0.29, "Vzz_axis": "at 89° to its shortest bond (to O)", "isotope": "23Na", "quadrupole_coupling_size_MHz": 4.74, "highest_NQR_line_MHz": 2.4}, "Zn": {"Vzz_1e21_V_per_m2": 13.7, "asymmetry": 0.14, "isotope": "67Zn", "quadrupole_coupling_size_MHz": 40.3, "highest_NQR_line_MHz": 12.0}, "Pd1": {"Vzz_1e21_V_per_m2": null}, "Pd2": {"Vzz_1e21_V_per_m2": null}, "O1": {"Vzz_1e21_V_per_m2": -15.0, "asymmetry": 0.26, "isotope": "17O", "quadrupole_coupling_size_MHz": 9.26, "highest_NQR_line_MHz": 2.74}, "O2": {"Vzz_1e21_V_per_m2": -11.7, "asymmetry": 0.29, "isotope": "17O", "quadrupole_coupling_size_MHz": 7.25, "highest_NQR_line_MHz": 2.14}, "O3": {"Vzz_1e21_V_per_m2": 9.01, "asymmetry": 0.96, "isotope": "17O", "quadrupole_coupling_size_MHz": 5.58, "highest_NQR_line_MHz": 1.49}}}, "structure": {"cell": {"a": 11.499, "b": 6.04, "c": 6.139, "beta": 121.18}, "sites": [["Na", "2a", 0, 0, 0], ["Na", "2b", 0, 0.5, 0], ["Na", "4f", 0.25, 0.25, 0.5], ["Zn", "2c", 0, 0, 0.5], ["Pd", "2d", 0, 0.5, 0.5], ["Pd", "4e", 0.25, 0.25, 0], ["O", "4i", 0.2224, 0, 0.1871], ["O", "4i", 0.2535, 0, 0.7826], ["O", "8j", 0.0433, 0.2546, 0.7537]], "relaxed_in": "r²SCAN", "starting_structure": "a calculated one from the Alexandria database"}, "ground_state": {"method": "r²SCAN", "program": "dft", "energy_above_hull_meV_per_atom": 46, "magnetic_order": "none"}, "notes_on_the_results": {"notes": ["In 10²¹ V/m², Vzz comes out as −11.7 (asymmetry 0.18) at Pd1 and −3.87 (asymmetry 0.73) at Pd2. That isn't given as a value, since it's what is left of large parts that cancel, on which our codes have disagreed.", "Where the asymmetry is near 1, Vzz's sign and axis say little."]}, "run_times": {"this_property": ["r²SCAN single point with electric field gradients (16 atoms, 200 k-points): 32 s on 4 vCPUs (Intel Xeon)."]}}